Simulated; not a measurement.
{"formula": "HoCuIn", "space_group": "P-62m", "property": "Raman spectrum", "method": {"name": "harmonic modes at Γ, from force constants by perturbation theory in r²SCAN", "program": "Our DFT code, with our own scripts for the modes and their symmetries", "known_error": "In our tests on 8 metals, half of 23 measured Raman lines were met within 2.1%, but three were 13 to 15% off."}, "notes": ["The lines' areas aren't calculated.", "The k-points can move a metal's low modes far: in our tests a denser mesh raised one by half in one metal, and made a large imaginary one real in another.", "Our tests of these vibrations against measurement had no crystal with a partly filled 4f shell in the core.", "The remaining notes are on the crystal's structure and ground state.", "Ho is calculated as trivalent, with its 4f electrons held in the core, so their moment and levels are left out. Its PAW file is pslibrary's, regenerated with an added f projector that was set by agreement with VASP."], "caution": "Some of these results are doubtful; see the notes after them.", "values": {"lines_allowed_by_symmetry": 10, "strongest_line_cm-1": null, "strongest_line_percent_of_area": null, "strongest_line_efficiency_1e-9_per_cm_per_sr": null, "total_efficiency_1e-9_per_cm_per_sr": null, "lines": [{"frequency_cm-1": 84, "symmetry": "A1′", "kinetic_energy_and_motion": "Ho 80%, In 20%"}, {"frequency_cm-1": 87, "symmetry": "E′", "kinetic_energy_and_motion": "Ho 75%"}, {"frequency_cm-1": 88, "symmetry": "E″", "kinetic_energy_and_motion": "Ho 89%"}, {"frequency_cm-1": 108, "symmetry": "E′", "kinetic_energy_and_motion": "In 68%, Cu 26%"}, {"frequency_cm-1": 112, "symmetry": "E″", "kinetic_energy_and_motion": "In 89%"}, {"frequency_cm-1": 131, "symmetry": "E′", "kinetic_energy_and_motion": "Ho 55%, Cu 26%, In 19%"}, {"frequency_cm-1": 147, "symmetry": "E′", "kinetic_energy_and_motion": "Cu 90%"}, {"frequency_cm-1": 155, "symmetry": "E′", "kinetic_energy_and_motion": "Cu 71%, In 25%"}, {"frequency_cm-1": 155, "symmetry": "A1′", "kinetic_energy_and_motion": "In 80%, Ho 20%"}, {"frequency_cm-1": 166, "symmetry": "E′", "kinetic_energy_and_motion": "Cu 58%, In 40%"}], "optical_modes_by_where_symmetry_allows_them": {"Raman": "2A1′ + 2E″", "infrared": "3A2″", "Raman and infrared": "6E′", "neither Raman nor infrared": "A1″ + 2A2′"}}, "structure": {"cell": {"a": 7.445, "c": 3.84}, "sites": [["Ho", "3f", 0.4097, 0, 0], ["Cu", "1a", 0, 0, 0], ["Cu", "2d", "1/3", "2/3", 0.5], ["In", "3g", 0.7439, 0, 0.5]], "relaxed_in": "r²SCAN", "starting_structure": "a calculated one from the Materials Project"}, "ground_state": {"method": "r²SCAN", "program": "our DFT code", "energy_above_hull_meV_per_atom": 0, "magnetic_order_without_4f_moments": "none"}, "notes_on_the_results": {"notes": ["In r²SCAN the crystal has no gap, so any laser would be in resonance.", "A separate calculation of its harmonic spectrum, by frozen waves, found no imaginary mode at its own wavevectors."]}, "run_times": {"this_property": ["Our DFT code, r²SCAN DFPT Γ-point phonons with their ground state (9 atoms, 637 k-points): 34 min on 16 vCPUs (Intel Xeon)."]}}